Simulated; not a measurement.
{"formula": "Sb8Te9", "space_group": "R-3m", "property": "surface energy and work function", "of": {"face": "(0 0 0 1)", "terminations": ["Te, with Sb at 1.69 Å, Te at 3.67 Å, Sb at 5.64 Å, Te at 7.33 Å, Te at 10.29 Å, Sb at 11.98 Å, Te at 13.95 Å, Sb at 15.92 Å, Te at 17.62 Å and Sb at 20.22 Å beneath it as cut", "Te, with Sb at 1.69 Å, Te at 3.66 Å, Sb at 5.63 Å, Te at 7.33 Å and Sb at 9.93 Å beneath it as cut"]}, "method": {"name": "r²SCAN+rVV10 on a slab", "program": "dft", "known_error": "In our r²SCAN tests, work functions were 0.2 eV too low on average and up to 0.7 (37 faces of 16 crystals), and five elements' mean surface energies within 21% of measurement; compounds' are untested."}, "notes": ["The surface stress is rough: in our test on one face of a metal, it went from 0.8 to 1.9 N/m with the mesh and the thickness.", "Layers, chains or molecules can stay where the learned potential left them, with forces under the limit, so the outer atoms' moves are unsure.", "The cut breaks no bond between nearest neighbours.", "The slab's two sides differ, so its energy and stress are their means, and any pair of numbers is in the order of the terminations.", "The slab is bare and stoichiometric. A learned potential (PET-OMat) chose its cut and starting positions, from which r²SCAN+rVV10 relaxed it, with its middle held. A reconstruction may have been missed, and no other thickness was tried.", "The values leave out spin–orbit coupling."], "caution": "The crystal's structure or ground state is in some doubt; see the notes after the results.", "values": {"mean_surface_energy_J_per_m2": 0.17, "cleavage_energy_meV_per_A2": 21.0, "work_function_eV": [4.45, 4.42], "mean_tensile_surface_stress_averaged_over_directions_N_per_m": 0.2, "outer_atoms_move_out_from_slab_middle_A": [{"Te": -0.01}, {"Te": -0.01}]}, "structure": {"cell": {"a": 4.293, "c": 103.94}, "sites": [["Sb", "6c", 0, 0, 0.1179], ["Sb", "6c", 0, 0, 0.174], ["Sb", "6c", 0, 0, 0.3523], ["Sb", "6c", 0, 0, 0.4133], ["Te", "3a", 0, 0, 0], ["Te", "6c", 0, 0, 0.0637], ["Te", "6c", 0, 0, 0.2343], ["Te", "6c", 0, 0, 0.2981], ["Te", "6c", 0, 0, 0.4676]], "relaxed_in": "r²SCAN+rVV10", "starting_structure": "a measured one from the Crystallography Open Database", "slab": {"atoms": 17, "thickness_A": 34.6, "surface_cell": {"a": 4.29, "b": 4.29, "gamma": 120.0}}}, "ground_state": {"method": "r²SCAN+rVV10", "program": "dft", "energy_above_hull_meV_per_atom": 3, "magnetic_order": "none"}, "notes_on_the_results": {"notes": ["Another cut of this face gives 0.21 J/m², as the mean of its two sides.", "The remaining notes are on the crystal's structure and ground state.", "The ground state's bands, in r²SCAN+rVV10, touch or overlap only slightly, and that functional can close a real gap."]}, "run_times": {"this_property": ["The learned potential PET-OMat, first guess at the structure, which DFT may not use (17 atoms): 10 s on 4 vCPUs (AMD EPYC).", "The learned potential PET-OMat, screening and relaxations of candidate slabs, 2 runs: 4.0 min (at most 173 atoms, 1 face) and 7.8 min (at most 128 atoms, 15 faces) on 16 vCPUs (AMD EPYC).", "r²SCAN+rVV10 relaxation in a fixed cell, 2 runs (17 atoms, 81 k-points, cell with vacuum): 23 s (5 steps) and 29 s (6 steps) on 16 vCPUs (AMD EPYC).", "r²SCAN+rVV10 single point, 3 runs (17 atoms): from 13 s (169 k-points, cell with vacuum) to 32 s (338 k-points) on 16 vCPUs (AMD EPYC), summing to 61 s.", "r²SCAN+rVV10 single point with band energies (17 atoms, 169 k-points, bands at 16 k-points, cell with vacuum): 28 s on 16 vCPUs (AMD EPYC).", "Together these used 3.8 vCPU-hours.", "These runs were for 2 cuts of its faces together."]}}